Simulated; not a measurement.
{"formula": "TlVBr2F", "space_group": "P4/mmm", "property": "relaxed structure and formation energy", "method": {"name": "r²SCAN+U+rVV10 (U = 1 eV on V)", "program": "our DFT code", "known_error": "On oxides and halides with a U in our tests, it missed measured formation enthalpies by 0.03 eV per atom and volumes by 2% on average. Its competing phases and elements may have used any of our builds. Put on one zero, their energies agreed within 0.13 meV per atom in nine of ten, but about one magnetic run in fifty ended in another state."}, "notes": ["A learned potential took the relaxation's first steps, and DFT finished it. No distortion of lower symmetry was looked for, except any that an order of spins or orbitals brings, so the crystal may be unstable against one.", "The values with spin–orbit coupling rest on a further run, with no atom moved and the spins started along c. All the others leave it out. In our tests on six compounds, our DFT code and VASP differed by 0.01 eV per atom on average in the coupling's effect on the formation energy.", "The hull is built from a list of measured and predicted phases of these elements, in the same method. Most of those were relaxed by a learned potential and then loosely by DFT, which in a few left the potential's cell as it was.", "The energies of the metals with a U, and of O₂, F₂ and Cl₂, each have a shift that is fitted to measured formation enthalpies.", "In our tests on fluorides of Cr and Co, the method favoured the metal's higher valence by about 0.2 eV per metal atom, which bears on the energy above the hull.", "The formation energy is relative to hcp Tl, V's fitted energy, solid Br₂ and F₂'s fitted energy.", "Our list of phases has no other structure of this formula, so none was compared.", "Its gap is called direct or indirect in the zone of the magnetic cell, which is twice as large as the crystal's primitive cell and folds its bands.", "In our tests on five chlorides and bromides, the gap in r²SCAN with a U was up to 1.5 eV too narrow. We have tested no fluoride, whose gap may be several eV too narrow.", "With spin–orbit coupling a gap in r²SCAN+U+rVV10 is usually too narrow, so it needn't be nearer the real one than the gap without.", "r²SCAN+U+rVV10 can choose the wrong magnetic order, or give one to a crystal that really has none."], "values": {"formation_energy_eV_per_atom": -1.573, "energy_above_hull_meV_per_atom": 74, "band_gap_eV": 1.36, "gap_is_direct": true, "least_direct_gap_eV": 1.36, "density_g_per_cm3": 6.17, "volume_Å3_per_atom": 23.38, "magnetic_order": "antiferromagnetic", "kind_of_order_is_decided_in_this_method": true, "net_moment_μB_per_formula_unit": 0.0, "formation_energy_with_spin_orbit_eV_per_atom": -1.537, "band_gap_with_spin_orbit_eV": 1.05, "dimensions_of_bonding": 3, "is_polar": false, "nearest_neighbours_Å": {"V–F": 2.03, "V–Br": 2.68, "Tl–Br": 3.36}, "neighbours": {"Tl": "8 Br at 3.36 Å [TlBr₈ cube]", "V": "2 F at 2.03 Å (180° apart) and 4 Br at 2.68 Å [VF₂Br₄ octahedron]", "Br": "2 V at 2.68 Å (180° apart) and 4 Tl at 3.36 Å", "F": "2 V at 2.03 Å (180° apart)"}, "lowest_mixture_of_other_formulas": [{"formula": "TlVBr3", "space_group": "Pnma", "share_of_atoms": 0.5, "formation_energy_eV_per_atom": -1.117, "structure_is_by_analogy": true}, {"formula": "VF2", "space_group": "P4_2/mnm", "share_of_atoms": 0.3, "formation_energy_eV_per_atom": -2.994, "structure_is_from": "the Materials Project"}, {"formula": "TlBr", "space_group": "Pm-3m", "share_of_atoms": 0.2, "formation_energy_eV_per_atom": -0.954, "structure_is_from": "the Materials Project"}], "energy_above_that_mixture_meV_per_atom": 74}, "structure": {"cell": {"a": 5.369, "c": 4.056}, "sites": [["Tl", "1a", 0, 0, 0], ["V", "1d", 0.5, 0.5, 0.5], ["Br", "2e", 0, 0.5, 0.5], ["F", "1c", 0.5, 0.5, 0]], "relaxed_in": "r²SCAN+U+rVV10 (U = 1 eV on V)", "before_relaxation": {"source": "a calculated one from the Alexandria database", "space_group": "P4/mmm", "cell": {"a": 5.505, "c": 4.155}, "sites": [["Tl", "1a", 0, 0, 0], ["V", "1d", 0.5, 0.5, 0.5], ["Br", "2e", 0, 0.5, 0.5], ["F", "1c", 0.5, 0.5, 0]]}}, "notes_on_the_results": {"notes": ["Through its 8 Br, Tl shares faces with 2 Tl, edges with 4 Tl and 8 V, and corners with 8 Tl. Through its 4 Br and 2 F, V shares edges with 8 Tl, and corners with 6 V (V–F/Br–V 180°).", "Occupations of the d shells' natural orbitals, out of 1 for each spin, with U = 1 eV on V: V, majority 0.99 × 3, 0.13 × 2 and minority 0.11, 0.10, 0.04 × 2, 0.03."]}, "run_times": {"relaxation_and_ground_state": ["The learned potential PET-OMat, first guess at the structure, which DFT may not use (5 atoms): 8 s on 4 vCPUs (AMD EPYC).", "Our DFT code, r²SCAN+U+rVV10 single point, 10 runs (spin-polarised): from 7 s (5 atoms, 72 k-points, light settings) to 14 s (10 atoms, 32 k-points, light settings) on 4 vCPUs (Intel Xeon), summing to 1.9 min.", "Our DFT code, r²SCAN+U+rVV10 relaxation (5 atoms, 72 k-points, spin-polarised, 5 steps): 24 s on 4 vCPUs (Intel Xeon).", "Our DFT code, r²SCAN+U+rVV10 relaxation, 2 runs (spin-polarised, 4 steps): 17 s (10 atoms, 192 k-points) and 22 s (5 atoms, 300 k-points) on 16 vCPUs (Intel Xeon).", "Our DFT code, r²SCAN+U+rVV10 single point (5 atoms, 48 k-points, light settings): 8 s on 4 vCPUs (Intel Xeon).", "Our DFT code, r²SCAN+U+rVV10 single point with band energies (10 atoms, 192 k-points, bands at 34 k-points, spin-polarised): 5 s on 16 vCPUs (AMD EPYC).", "Our DFT code, r²SCAN+U+rVV10 single point with band energies, 2 runs (10 atoms, spin-polarised): 13 s (3×3×3 k-mesh, bands at 7 k-points) and 27 s (192 k-points, bands at 3 k-points) on 4 vCPUs (Intel Xeon).", "Our DFT code, r²SCAN+U+rVV10+SOC single point with band energies, 2 runs (10 atoms, 3×3×3 k-mesh): 8 s (bands at 7 k-points) and 22 s (with a search for the band edges over many further k-points) on 16 vCPUs (Intel Xeon).", "Together these used 32 vCPU-minutes."]}}